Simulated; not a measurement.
{"material": "amorphous Si₆₇B₂₁H₁₂ at 2.285 g/cm³", "nominal_atomic_percent": {"B": 21.0, "H": 12.0, "Si": 67.0}, "how_its_cells_were_made": "Learned potentials (NEPs) cooled 6 melts of about 109 atoms (starting temperature 2200 to 2500 K) at 5.2 to 320 K/ps, at the stated density. Of several coolings of each, the amorphous one of lowest energy was annealed by the learned potential PET-MAD. The amorphous ones were 6 from NEP89. VASP, in r²SCAN+rVV10 without spin, then relaxed each glass's atoms at 0 K. Springs hindered gas molecules from forming while it was hot. The density is an input. So fast a quench leaves far more dangling bonds than a real film has, and the composition may really crystallise or unmix.", "cell": "Number 3 of 6. One cell's values scatter about the glass's.", "atoms_in_the_cell": {"B": 23, "H": 13, "Si": 73}, "structure": {"method": "A learned potential's quench, last relaxed in r²SCAN+rVV10 by our DFT code.", "cubic_cell_side_angstrom": 11.888, "positions_angstrom": {"B": [[1.65, 7.28, 2.67], [2.66, 7.7, 11.22], [9.08, 11.86, 1.13], [10.56, 3.65, 5.87], [2.23, 6.25, 10.54], [11.39, 1.14, 11.81], [4.23, 4.33, 1.99], [9.08, 8.44, 8.74], [11.75, 0.79, 1.62], [8.18, 9.73, 8.06], [11.35, 2.44, 1.15], [10.7, 1.72, 2.63], [2.54, 3.06, 4.31], [9.03, 1.24, 2.38], [9.7, 0.64, 11.51], [1.48, 4.89, 7.8], [10.76, 11.56, 0.69], [8.65, 1.63, 0.68], [4.31, 6.97, 7.77], [7.38, 8.48, 8.92], [9.67, 2.72, 1.61], [10.08, 2.36, 11.81], [10.33, 0.04, 2.37]], "H": [[0.35, 1.1, 10.96], [1.83, 3.1, 5.3], [1.58, 4.64, 6.63], [9.97, 3.19, 10.96], [1.93, 2.68, 3.33], [8.29, 10.98, 1.06], [7.82, 4.51, 7.03], [9.43, 3.64, 5.42], [4.23, 6.69, 6.6], [10.43, 11.13, 3.25], [9.29, 3.8, 1.92], [0.94, 0.5, 2.01], [11.2, 2.08, 3.73]], "Si": [[3.2, 0.54, 1.32], [4.08, 9.02, 10.54], [6.48, 7.07, 3.18], [11.34, 5.29, 4.96], [1.35, 9.21, 10.97], [8.98, 0.06, 9.71], [7.82, 1.46, 3.97], [6.01, 2.98, 10.13], [11.0, 1.74, 5.46], [3.67, 8.83, 8.22], [9.22, 8.89, 4.74], [8.39, 8.23, 10.87], [10.72, 6.22, 10.55], [2.91, 11.01, 11.3], [0.01, 10.27, 6.99], [3.01, 3.08, 0.91], [8.28, 5.65, 3.66], [2.64, 10.84, 3.05], [11.59, 9.07, 4.89], [7.17, 3.67, 3.83], [10.18, 10.24, 8.59], [6.75, 2.07, 0.28], [3.32, 0.74, 9.7], [6.4, 2.0, 8.08], [1.68, 1.65, 8.33], [6.87, 5.62, 0.12], [4.86, 8.26, 4.37], [6.23, 10.16, 1.49], [5.7, 0.52, 3.87], [5.19, 0.06, 8.41], [3.7, 2.95, 10.46], [4.27, 9.27, 2.36], [5.11, 6.18, 1.48], [0.86, 0.5, 6.43], [10.27, 3.44, 7.88], [1.3, 8.92, 8.52], [8.06, 10.32, 6.14], [6.91, 10.75, 9.46], [9.21, 5.08, 9.11], [10.67, 8.69, 10.35], [3.04, 5.89, 8.78], [7.22, 5.79, 6.5], [0.9, 9.18, 2.8], [0.76, 4.94, 10.94], [6.35, 9.32, 11.2], [9.97, 6.85, 7.88], [8.73, 1.62, 7.95], [3.6, 4.74, 3.9], [0.81, 3.89, 1.13], [9.03, 6.34, 0.25], [0.81, 7.09, 5.62], [5.88, 10.3, 5.15], [0.42, 5.64, 2.69], [3.97, 1.76, 4.92], [6.16, 3.84, 1.7], [11.46, 9.69, 0.73], [2.78, 6.94, 4.33], [6.22, 6.9, 8.36], [2.99, 7.55, 1.26], [4.25, 10.6, 6.77], [0.53, 6.77, 7.88], [5.59, 4.7, 5.19], [9.68, 8.36, 1.52], [2.78, 11.7, 5.3], [9.27, 6.69, 5.54], [10.11, 6.29, 2.36], [6.93, 5.12, 9.77], [7.83, 8.98, 2.75], [4.91, 3.05, 6.66], [3.1, 3.52, 8.14], [0.45, 3.55, 9.0], [8.95, 0.63, 5.83], [5.51, 0.46, 1.49]]}}, "density": {"method": "It's an input.", "g_per_cm3": 2.29}, "pressure": {"method": "The static pressure at that density, in r²SCAN+rVV10 by our DFT code.", "known_error": "It was within 1.5 GPa of VASP's in 19 films. It depends on the quench, and isn't a prediction of a deposited film's stress.", "gpa": 0.7}, "thermal_conductivity": {"method": "Calculated by the harmonic theory of Allen and Feldman, in r²SCAN+rVV10 without spin, by our plane-wave PAW DFT code. That relaxed the cell's atoms again at its volume, to 0.003 eV/Å, and found its force constants by perturbation theory, at 500 eV and the k-point (¼, ¼, ¼). They were interpolated to 4×4×4 wavevectors. The long-ranged forces of the Born charges are left out in this cell, where the filled and empty levels at that k-point, which may be a defect's, lie within 0.5 eV, and the levels there are smeared by 0.05 eV. A mode's diffusivity sums its couplings to the others by the heat flux, and we gave that sum's delta function a Gaussian's standard deviation of 1.2 meV, which is four spacings of the lower half of the modes. The modes have Bose–Einstein statistics, and the structure is frozen at every temperature. Anharmonicity, the long free paths of sound waves, any electrons' heat and a film's interfaces are left out.", "known_error": "It failed its check, and can read far too low. For 17 films of silicon nitride, silicon and carbon at room temperature, it gave a median 0.7 of the measured value, and 0.4 to 1.0 for eight in ten. It told them apart no better than one constant does. Hydrogenated silicon came out at a third of the measured value, and a bulk diamond-like carbon at under a tenth. Three carbon films read 0.8 to 1.5 at room temperature, and 0.4 to 0.9 at 100 K.", "cautions": ["Some of these results are doubtful; see the notes after them."], "at_300_k_w_per_m_k": 0.686, "along_x_y_and_z_at_300_k_w_per_m_k": [0.734, 0.66, 0.662], "by_temperature_w_per_m_k": {"100 K": 0.418, "150 K": 0.546, "200 K": 0.617, "250 K": 0.659, "300 K": 0.686, "400 K": 0.714, "500 K": 0.729, "600 K": 0.737}, "notes_on_the_results": {"cautions": ["In this cell, halving or doubling the Gaussian changes the value at 300 K by 10%.", "In this cell, halving or doubling the Gaussian changes the value at 100 K by 17%."]}}, "run_times": ["r²SCAN+rVV10 relaxation, perturbation theory and Allen–Feldman sums in our DFT code (109 atoms): 644 s on 16 vCPUs (AMD EPYC)."]}